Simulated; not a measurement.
{"film": "amorphous In–Ga–Zn oxide (In:Ga:Zn = 1:3:2)", "defect": "one added Cl", "series": "Added Cl atoms in amorphous In–Ga–Zn oxide (In:Ga:Zn = 1:3:2), from site to site", "method": "Plane-wave PAW DFT in our DFT code, at the one k-point (¼, ¼, ¼) and at the film's own fixed lattice. r²SCAN found the structures, with the middle of a smooth cutoff at 330 eV in the searches and then at 540 eV. HSE06, DD-PBE0 and HISS are single points at those structures, at 510 eV. DD-PBE0 has 1/ε∞ = 0.294 of exact exchange, by the film's calculated ε∞, and HISS is a double range-separated hybrid. An even number of electrons was relaxed without spin, and then tested for a lower magnetic state in r²SCAN, but not in the hybrids. \"HSE06, relaxed\" is no single point, but has each structure converged again in HSE06. At each charge DFT relaxed starting structures about the site. Where a first round of those gave a form of the wanted sort, with an even number of electrons, a learned potential proposed more. The lowest form of that sort was taken, which needn't be the lowest in the cell. Where hops were searched, it then settled, step by step, into any lower minimum that it reaches with its charge kept, either over less than 0.2 eV or, if that minimum is no hop away, by a way no higher than its lowest hop. The film wasn't annealed about it. Only the ion Cl⁻ was searched, between the film's atoms or in the place of an O that it pushes out. The first starts lay within about 3.5 Å of the chosen O, and were followed wherever they relaxed to. A formation energy has the Fermi level at the same method's conduction edge, counts Cl from ½Cl₂ at rest, and has Kumagai and Oba's correction for a charge's images. The edges are from a 2×2×2 mesh through Γ. Electrons that spread over more than a quarter of the atoms are the band's, and give no value. Atoms' charges and spins, lengths and harmonic wavenumbers are r²SCAN's, the last with all but the defect's own atoms held. A free energy adds the ideal gases, those atoms' modes and an O₂'s spin states, less the chosen O's three modes for each O of the film that those atoms include or replace, and no other change in the film's vibrations or edges. To see whether the glass itself had relaxed, each of r²SCAN's forms was undone and relaxed, which can miss a gain. A form one hop away wasn't, and may include one. It's the end of a hop that was recorded, and others may end lower. In, Ga and Zn count as bonded to O, F or N within 2.65, 2.35 and 2.5 Å, and to Cl within 0.35 more. Two anions are bonded within 2.1 Å, or 2.3 with Cl. A metal's count of O leaves out an added O₂. Its bond to O is broken or made if it passes that length by 0.15 Å on both sides. Coordinates are in Å from the middle of the defect's anions, or from the O that has most of a lone hole, as are a form's distances to the chosen site and to other forms. The film's change leaves out any atom that is added or taken out, with its bonds.", "film's_making": "The film is modelled by 8 cubic, periodic and stoichiometric cells of 168 atoms, with no surface and no hydrogen of their own. A learned potential cooled each from a melt, at 10 K/ps from 1,900 to 700 K, at no pressure. r²SCAN relaxed the cells to zero pressure, though a cube keeps a shear stress of about 1 GPa, and aged them: it put a vacancy (neutral, and +2) or a proton at each O, or a hydride beside each metal atom, relaxed, undid that and relaxed again, and kept any form that was over 0.04 eV lower with no O–O or metal–metal bond. A wider search can still find lower ones. A sputtered or ALD film isn't made so, and its structure may differ.", "known_errors": "At 30 sites of ten such defects in three compositions, r²SCAN's search was repeated with up to twice the starts and other random shakes. Of their 55 forms, 51 kept their energy within 0.05 eV. The other four differed by 0.3 to 0.5 eV (20 to 35% of r²SCAN's mean gap), two each way, so a search can miss a lower form. In cells four times as large, relaxed again in r²SCAN at the lower cutoff and with no new search, 55 formation energies moved by 0.13 eV, and 39 levels by 0.12 (root mean squares; both about 9% of that gap). Those of charged added O, of two holes and of two trapped electrons moved by up to 0.5. At the same structures, 16 r²SCAN levels differed in VASP by 0.04 eV, and 47 formation energies by 0.08 (root mean squares; 3 and 6% of that gap).", "lab_check": "No energy or level of this defect in an amorphous film was compared with a measurement, so those and their trends with composition are unchecked. In crystals, the enthalpies of making ZnCl₂, GaCl₃ and InCl₃ from their metals' oxides and Cl₂, with O₂ given off, were compared with measured ones, at 298 K and with r²SCAN's harmonic modes. HSE06's were 0.06 eV off for each Cl (a root mean square; 25% of these small enthalpies), within our bar of 0.2 eV, r²SCAN's 28%, DD-PBE0's 24% and HISS's 9%. HSE06's changes between metals were off by 12% of the measured changes, within our bar of 50%. None has dispersion, which would lower these open crystals, so errors may cancel there. HSE06's gap of amorphous InGaZnO₄ is 21% under measured ones, and DD-PBE0's and HISS's are 8 to 9% over.", "cell": {"atoms": "In12 Ga36 Zn24 O96", "side_Å": 12.84, "film's_density_g/cm³": 5.48}, "site": "cell 8, site 108, an O that was chosen at random, apart from its cell's others", "cell's_gap_eV": {"r²SCAN": 1.59, "HSE06": 2.72, "DD-PBE0": 3.86, "HISS": 3.68, "HSE06, relaxed": 2.79}, "calculated_static_permittivity_in_the_correction": 11.3, "charges": [{"charge": "−1", "starting_structures": "45", "it_is": "a chloride ion", "its_anions": [{"atom": "Cl", "its_metals_(and_how_many_O_each_has)": "Ga at 2.35 Å (4 O), Ga at 2.55 Å (5 O)", "Bader_charge_e": -0.68}], "from_the_chosen_site_Å": 4.3, "film's_change": {"furthest_move": "Zn by 1.63 Å", "move_over_0.5_Å": "8 Zn, 10 O and 2 Ga", "bonds_broken": "1 In–O, 2 Ga–O and 7 Zn–O", "bonds_made": "4 Ga–O and 11 Zn–O"}, "atoms_within_3.5_Å_xyz": "Cl 0.00 0.00 0.00; Ga 1.27 -0.73 -1.84; Ga 0.87 -1.04 2.16; O 0.08 0.67 2.78; Ga -1.96 1.66 -1.39; Zn -1.70 1.31 2.00; O -0.09 -2.18 -2.01; O 2.61 0.52 -1.34; Ga 2.82 0.98 0.37; O -0.62 2.78 -1.11; O -1.97 0.07 -2.34; O 2.63 -0.35 1.70; O -0.77 -1.96 2.36; Ga -1.85 -1.79 -1.84; O -2.64 -1.78 -0.16; O -2.86 1.40 0.26; O 1.59 -2.60 1.18; O 2.01 2.36 1.19", "its_own_atoms'_wavenumbers_cm⁻¹": [256, 204, 166], "formation_energy_eV": {"r²SCAN": -1.25, "HSE06": -1.05, "DD-PBE0": -1.58, "HISS": -1.49, "HSE06, relaxed": -1.09}, "of_which_the_images'_correction_in_r²SCAN_eV": 0.1, "to_add_for_a_free_energy_eV": {"against": "1 bar of Cl₂"}}], "notes": ["At charge −1, this is the form into which it settled while its hops were searched, 0.32 eV under the first search's lowest in r²SCAN.", "At charge −1, the film doesn't go back once the defect is undone, but in r²SCAN stays 0.18 eV over where it began."], "note_on_the_runs": "A run of rough relaxations has up to four, with the time of all and the steps of the longest.", "run_times": ["rough r²SCAN relaxations of a search, in our DFT code, 15 runs (168 to 169 atoms): 83 to 1,236 s each on 4 vCPUs (AMD EPYC, Intel Xeon).", "relaxations with a learned potential, and not DFT (169 atoms): 6 s on one shared H100.", "r²SCAN relaxation and single point, in our DFT code, 5 runs (168 to 169 atoms): 208 to 568 s each on 8 vCPUs (AMD EPYC, Intel Xeon).", "single points in HSE06, DD-PBE0, HISS, with the search for lower states, in our DFT code, 2 runs (169 atoms): 39 to 63 s each on one H100.", "HSE06 relaxation and single point, in our DFT code, 2 runs (169 atoms): 26 to 34 s each on one H100.", "r²SCAN force constants by finite differences, in our DFT code, 3 runs (168 to 169 atoms): 255 to 420 s each on 8 vCPUs (AMD EPYC, Intel Xeon).", "the molecule Cl₂ in each method, with its modes, in our DFT code (2 atoms): 507 s on 8 vCPUs (Intel Xeon).", "rough r²SCAN relaxations of a search, in our DFT code (168 atoms): 57 s on 8 vCPUs (Intel Xeon).", "single points in HSE06, DD-PBE0, HISS, with the search for lower states, in our DFT code (168 atoms): 42 s on one H200.", "HSE06 relaxation and single point, in our DFT code (168 atoms): 28 s on one H200.", "single points in r²SCAN, HSE06, DD-PBE0, HISS, with the search for lower states, in our DFT code (168 atoms): 141 s on one H200.", "single points in HSE06, with the search for lower states, in our DFT code (168 atoms): 35 s on one H200."]}